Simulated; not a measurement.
{"formula": "CaAl4", "space_group": "I4/mmm", "property": "Seebeck coefficient against doping and temperature", "of": {"carriers": "electrons"}, "method": {"name": "Boltzmann equation at a constant relaxation time, on r²SCAN's bands with spin–orbit coupling", "program": "The DFT code and BoltzTraP2 26.3.1", "known_error": "In our tests on six undoped semimetals at 300 K, it had the wrong sign in four, and missed the measured coefficients by 9 to 177 μV/K. In later tests with the DFT code on ScAs and WSi₂, whose bands overlap by over 1 eV, it had the right signs, and missed their small coefficients by up to 7 μV/K. Our only test on a doped crystal whose bands overlap by over 0.1 eV in r²SCAN was Cu₃SbSe₄, which is really a semiconductor, and there it missed measured coefficients by up to 340 μV/K."}, "notes": ["Each mass is that of one parabolic band with as many electrons and the same conductivity or Seebeck coefficient. Those are of the electrons alone, and count the undoped crystal's own among them.", "The values without an axis are for grains of all orientations side by side.", "While one sign of carrier conducts, the coefficient depends on how the relaxation time changes with energy, and not on its length. The second set of values has scattering in proportion to the density of states, which in doped crystals missed measurements by more, nearly always falling short, and sometimes had the wrong sign. Among undoped semimetals it had the measured sign in CoSi, NbP, NbAs, TaAs and ScAs, but on r²SCAN's bands not in Fe₂VAl.", "Doping only moves the Fermi level in the static crystal's bands, which is crude at 10²¹ per cm³. Phonon drag and polarons are left out, and whether the crystal can be so doped or so heated isn't calculated."], "caution": "Some of these results are doubtful; see the notes after them.", "structure": {"cell": {"a": 4.335, "c": 11.195}, "sites": [["Ca", "2a", 0, 0, 0], ["Al", "4d", 0, 0.5, 0.25], ["Al", "4e", 0, 0, 0.3862]], "relaxed_in": "r²SCAN", "starting_structure": "a calculated one from the Materials Project"}, "values": {"seebeck_coefficient_microvolt_per_K": null}, "ground_state": {"method": "r²SCAN", "program": "dft", "energy_above_hull_meV_per_atom": 0, "magnetic_order": "none"}, "notes_on_the_results": {"notes": ["The interpolation misses further points by about 18 meV, which is more than our check allows. So the figures are only a guide, and aren't counted as this crystal's values.", "The undoped crystal's own electrons and holes change the coefficient by 10 μV/K or more up to 10²¹ per cm³ at 300 K, up to 10²¹ at 600 K and up to 10²¹ at 900 K, and the second set's often at heavier doping and lower temperature too. Those values hang on the overlap, and on giving electrons and holes the same relaxation time. r²SCAN can close a real gap.", "The bands have an overlap of 0.71 eV, against an overlap of 0.72 eV without spin–orbit coupling. A narrow gap or an overlap can change much with the method, and these results with it.", "Within 0.3 eV of their bottom, the conduction bands have minima at the zone-boundary point k = (0.5, 0.5, 0.5) (2 valleys), at a point near k = (0.07, 0.07, 0.12) (8 valleys, 0.14 eV higher), at a point near k = (0.11, 0.05, 0) (8 valleys, 0.15 eV higher) and at a point near k = (0.19, 0, 0) (4 valleys, 0.18 eV higher). Here k is in the reciprocal axes of the conventional cell. Valleys with a barrier of under 15 meV between them count as one.", "BoltzTraP2 interpolated the bands from 807 k-points that symmetry leaves distinct, and misses further points in and around the overlap by about 18 meV.", "If the real crystal has a gap, even HSE06 may leave it too narrow or closed, since the structure was relaxed without one, which can move the bonds that set it.", "The undoped values hang on the overlap, and the coefficient above all on the assumption that electrons and holes have the same relaxation time. At 300, 600 and 900 K the two sets disagree even in its sign, so the bands alone don't settle it.", "The highest power factor is sought among the dopings of 10¹⁷ to 10²¹ per cm³ that give the coefficient the carriers' own sign, and leave the Fermi level within 0.5 eV of the overlap. At 600 and 900 K it is still rising at one of those limits. At 300, 600 and 900 K its coefficient is under 100 μV/K in size, so the carriers' own conduction of heat would leave a poor thermoelectric."]}, "run_times": {"this_property": ["r²SCAN+SOC single point with band energies, 4 runs (5 atoms, 512 k-points): from 7 s (bands at 48 k-points) to 26 s (bands at 272 k-points) on 16 vCPUs (AMD EPYC), summing to 61 s.", "BoltzTraP2, band interpolation and Boltzmann transport (5 atoms, 7 bands, 807 irreducible k-points): 27 s on 4 vCPUs (AMD EPYC).", "BoltzTraP2, band interpolation and search for valleys (5 atoms, 7 bands, 807 irreducible k-points): 23 s on 4 vCPUs (AMD EPYC).", "Together these used 20 vCPU-minutes."]}}